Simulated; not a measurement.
{"formula": "Ni3P", "space_group": "I-4", "property": "the elastic constants, and the bulk, shear and Young's moduli", "method": {"name": "small strains, starting from the crystal as relaxed in rVV10", "program": "VASP 6.6.1", "run_in": "rVV10", "as_run": ["VASP strained the relaxed crystal, in rVV10."], "in_general": "The cell is strained slightly along each independent direction, its atoms are relaxed, and the elastic constants are read from the stresses, in the ground state's own method and magnetic order. The moduli are Hill's means for a dense polycrystal at 0 K. They say how a perfect crystal gives at first, and nothing of when it yields or breaks. Our DFT code, VASP or ABINIT gives the forces and stresses, and our own scripts fit the constants to them. Outside our DFT code they also relax the atoms, and they correct VASP's stress for its cutoff."}, "notes": ["VASP strained the relaxed crystal, in rVV10."], "values": {"bulk_modulus_in_GPa": null, "shear_modulus_in_GPa": null, "Young's_modulus_in_GPa": null}, "structure": {"cell": {"a": 9.015, "c": 4.406}, "sites": [["Ni", "8g", 0.0326, 0.1348, 0.2262], ["Ni", "8g", 0.0771, 0.6116, 0.0097], ["Ni", "8g", 0.1681, 0.7203, 0.4959], ["P", "8g", 0.0483, 0.2148, 0.7308]], "relaxed_in": "rVV10", "starting_structure": "a measured one from the Crystallography Open Database"}, "notes_on_the_results": {"notes": ["Stiffness: no result. A strained cell's calculation didn't finish."]}, "run_times": {"this_calculation": ["The learned potential PET-OMat, finite-difference Hessian to precondition DFT's relaxation, 3 runs (16 atoms): 9 to 11 s each on 4 vCPUs (Intel Xeon), summing to 30 s.", "VASP, rVV10 relaxation in a fixed cell for the elastic constants, 2 runs (16 atoms, 13×13×13 k-mesh): 5.3 h (5 steps) and 6.3 h (8 steps) on 32 vCPUs (Intel Xeon).", "VASP, rVV10 relaxation in a fixed cell for the elastic constants, unfinished (16 atoms, 13×13×13 k-mesh): 10 h on 32 vCPUs (AMD EPYC).", "Together these used 692 vCPU-hours."]}}